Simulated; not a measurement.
{"formula": "Zr3Mn8Si", "space_group": "Cm", "property": "relaxed structure and formation energy", "method": {"name": "r²SCAN", "program": "dft", "known_error": "On magnetic metals in our tests, it missed measured formation enthalpies by 0.08 eV per atom and volumes by 2% on average. Its competing phases and elements may have used any of our builds. Put on one zero, their energies agreed within 0.13 meV per atom in nine of ten, but about one magnetic run in fifty ended in another state."}, "notes": ["A learned potential took the relaxation's first steps, and DFT finished it. No distortion of lower symmetry was looked for, except any that an order of spins or orbitals brings, so the crystal may be unstable against one.", "The hull is built from a list of measured and predicted phases of these elements, in the same method. Most of those were relaxed by a learned potential and then loosely by DFT, which in a few left the potential's cell as it was.", "In our tests the cohesive energies of 22 transition metals missed by 0.4 eV per atom on average, and a compound carries its elements' errors in proportion.", "The states at the Fermi level are averaged over about 0.1 eV.", "A label such as Zr1 counts that element's sites, in the structure's order.", "The formation energy is relative to ω-Zr (lower in r²SCAN than its usual form), antiferromagnetic δ-Mn (lower in r²SCAN than its usual form) and diamond Si.", "A non-collinear magnetic order, of which none was calculated, may be lower.", "r²SCAN can give a metal moments that are too large, or that the real one lacks, and can choose the wrong order.", "r²SCAN's large moments on Mn made several metals' volumes over 5% too large in our tests."], "structure": {"cell": {"a": 8.808, "b": 5.219, "c": 8.109, "beta": 90.58}, "sites": [["Zr", "2a", 0, 0, 0], ["Zr", "2a", 0.0011, 0, 0.634], ["Zr", "2a", 0.3201, 0, 0.1569], ["Mn", "2a", 0.4856, 0, 0.8162], ["Mn", "2a", 0.6578, 0, 0.0685], ["Mn", "2a", 0.6614, 0, 0.5711], ["Mn", "2a", 0.833, 0, 0.3213], ["Mn", "4b", 0.0777, 0.2436, 0.3297], ["Mn", "4b", 0.2456, 0.2459, 0.819], ["Si", "2a", 0.3142, 0, 0.5162]], "relaxed_in": "r²SCAN", "before_relaxation": {"source": "a calculated one from the Materials Project", "space_group": "P3m1", "cell": {"a": 4.853, "c": 8.05}, "sites": [["Zr", "1a", 0, 0, 0], ["Zr", "1a", 0, 0, 0.3791], ["Zr", "1b", "1/3", "2/3", 0.5232], ["Mn", "1c", "2/3", "1/3", 0.4368], ["Mn", "1c", "2/3", "1/3", 0.9403], ["Mn", "3d", 0.4923, 0.5077, 0.1889], ["Mn", "3d", 0.8377, 0.1623, 0.7004], ["Si", "1b", "1/3", "2/3", 0.88]]}}, "values": {"formation_energy_eV_per_atom": -0.112, "energy_above_hull_meV_per_atom": 166, "cohesive_energy_eV_per_atom": 4.08, "band_gap_eV": 0.0, "states_at_fermi_level_per_eV_per_atom": 0.54, "unenhanced_sommerfeld_coefficient_mJ_per_K2_per_mol_of_atoms": 1.27, "density_g_per_cm3": 6.61, "volume_Å3_per_atom": 15.53, "magnetic_order": "antiferromagnetic", "kind_of_order_is_decided_in_this_method": true, "net_moment_μB_per_formula_unit": 0.0, "dimensions_of_bonding": 3, "is_polar": true, "nearest_neighbours_Å": {"Mn–Mn": 2.47, "Mn–Si": 2.84, "Zr–Mn": 2.86}, "neighbours": {"Zr1": "12 Mn at 2.92 to 3.07 Å and 4 Zr (1 at 2.97, 1 at 3.08 and 2 at 3.31 Å)", "Zr2": "12 Mn at 2.86 to 3.03 Å, 3 Si (1 at 2.93 and 2 at 3.22 Å) and 1 Zr at 2.97 Å", "Zr3": "12 Mn at 2.86 to 3.14 Å, 1 Si at 2.91 Å and 3 Zr (1 at 3.08 and 2 at 3.31 Å)", "Mn1 and Mn6": "6 Mn at 2.47 to 2.65 Å, 1 Si at 2.84 to 2.85 Å and 5 Zr at 2.91 to 3.14 Å [icosahedron]", "Mn2": "6 Mn (1 at 2.53, 3 at 2.55 and 2 at 2.61 Å) and 6 Zr (2 at 3.01, 2 at 3.06 and 2 at 3.07 Å) [icosahedron]", "Mn3": "6 Mn at 2.48 to 2.54 Å, 3 Si (2 at 2.97 and 1 at 3.09 Å) and 3 Zr (2 at 3.01 and 1 at 3.03 Å) [icosahedron]", "Mn4 and Mn5": "6 Mn at 2.48 to 2.68 Å, 4 Zr at 2.86 to 3.03 Å and 2 Si at 2.86 to 3.09 Å [icosahedron]", "Si": "12 Mn at 2.84 to 3.09 Å and 4 Zr (1 at 2.91, 1 at 2.93 and 2 at 3.22 Å)"}, "lowest_mixture_of_other_formulas": [{"formula": "ZrMn2", "space_group": "P6_3/mmc", "share_of_atoms": 0.5, "formation_energy_eV_per_atom": -0.171, "structure_is_from": "the Materials Project"}, {"formula": "ZrMnSi", "space_group": "Pnma", "share_of_atoms": 0.25, "formation_energy_eV_per_atom": -0.768, "structure_is_from": "the Materials Project"}, {"formula": "Mn", "share_of_atoms": 0.25}], "energy_above_that_mixture_meV_per_atom": 166}, "notes_on_the_results": {"notes": ["The crystal's relaxation began in space group P3m1 with 12 atoms in the primitive cell, and didn't keep that symmetry.", "Another structure of this formula, one from the Materials Project in space group P3m1, is level with the crystal, and has nearly the same volume."]}, "run_times": {"relaxation_and_ground_state": ["The learned potential PET-OMat, first guess at the structure, which DFT may not use (12 atoms): 10 s on 4 vCPUs (Intel Xeon).", "r²SCAN single point, 2 runs (12 atoms, spin-polarised): 1.9 min (288 k-points, light settings) and 5.0 min (75 k-points) on 4 vCPUs (Intel Xeon).", "r²SCAN relaxation, 7 runs (spin-polarised): from 32 s (12 atoms, 240 k-points, 4 steps) to 2.0 min (12 atoms, 240 k-points, 9 steps) on 16 vCPUs, summing to 8.0 min.", "r²SCAN single point, 16 runs (12 atoms, 288 k-points, spin-polarised, light settings): 33 to 74 s each on 4 vCPUs (Intel Xeon), summing to 15 min.", "r²SCAN single point, 50 runs (spin-polarised): from 12 s to 1.7 min (both of those: 12 atoms, 288 k-points, light settings) on 16 vCPUs, summing to 29 min.", "r²SCAN single point with band energies (24 atoms, 240 k-points, bands at 191 k-points, spin-polarised): 2.3 min on 16 vCPUs (AMD EPYC).", "Together these used 12 vCPU-hours."]}}